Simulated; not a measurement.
{"stack": "Al₂O₃/SiO₂ on Si(001)", "model": "The clean cell has 283 atoms and is 10.9 × 10.9 Å in the plane. It repeats 16 Å of Si, 5 Å of amorphous SiO₂, 10 Å of amorphous Al₂O₃ and 5 Å of amorphous SiO₂, with no vacuum. The cell is a periodic stack of 16 Å of Si(001), at its own r²SCAN lattice in the plane, and 10 Å of amorphous Al₂O₃, of about 3.2 g/cm³, with 5 Å of amorphous SiO₂ between them on each side. The channel's two faces have 24 Si–O and 4 Si–H bonds, and 2 Si–Si between their own atoms. The film has just enough oxygen to close every shell. The learned potentials NEP89 and PET-MAD melted the film and cooled it over about 160 ps, with restraints that kept the faces' chosen bonds, the layers and a small dipole, and kept it from crystallising. It was chosen from several such quenches for a clean gap and a weak field in the channel, in r²SCAN. r²SCAN made and undid 12 defects in it, to let it settle, and relaxed its atoms and its period. A real interface has many local structures, and this is only one model.", "method": "Plane-wave PAW DFT, with waves that fade out about a cutoff of 510 eV and end at 561, the one k-point (¼, ¼, ¼) and 0.01 eV of Gaussian smearing. The meta-GGA r²SCAN and the screened hybrid HSE06 each relaxed all the atoms, at a fixed lattice. A layer's band edges are calculated apart, in the same functional on a k-mesh, and lined up by the potential at its inner atoms. They are the bulk material's, and lack a thin layer's confinement, though a monolayer's are those of the lone sheet. A crystal's have r²SCAN's shift from spin–orbit coupling, which nothing else has, and a glass's lie in the tails of its bands. The edges of Si are its own crystal's, unstrained, over the whole zone and with r²SCAN's shift from spin–orbit coupling. The edges of amorphous SiO₂ are the mean highest filled and lowest empty levels of 6 bulk cells of about 110 atoms, less any on an atom that lacks a bond. They lie in its bands' tails, lack spin–orbit coupling, and in HSE06 scatter by 0.03 and 0.02 eV. Learned potentials quenched those cells, which were picked from more for a low energy and a wide gap, and DFT relaxed them. The edges of amorphous Al₂O₃ are the mean highest filled and lowest empty levels of 6 bulk cells of about 110 atoms. They lie in its bands' tails, lack spin–orbit coupling, and in HSE06 scatter by 0.16 and 0.10 eV. Learned potentials quenched those cells, which were picked from more for a low energy and a wide gap, and DFT relaxed them.", "known_errors": "Against 36 measured valence offsets at insulators, HSE06 was 0.73 eV off on average (36% of their size), mostly too low. That missed our marks, but beat predicting no change between like cases. Against 21 measured barriers for electrons, counted from either edge of the channel, HSE06 was 0.62 eV off on average (19% of their size). That missed our marks, but beat predicting no change between like cases. Laboratories differ by over 1 eV on several of these pairs, and many samples have an interlayer that these stacks lack. This stack's HSE06 barrier for holes from Si into amorphous SiO₂, as a mean over its interfaces, is 0.74 eV (17%) under the median of 4 laboratories' measurements. This stack's HSE06 barrier for electrons from the valence edge of Si into amorphous SiO₂, as a mean over its interfaces, is 0.49 eV (12%) under the median of 2 laboratories' measurements. So small an interface with a glass has a dipole of its own: over the unstrained models of SiO₂ on Si(001), HSE06's barrier for holes runs from 3.4 to 4.1 eV, a range of 18%. G₀W₀'s edges aren't shown to be better than the hybrids'. It has no vertex terms or vibrations, its gap of Si is 1.41 eV, or 26% over the 1.12 measured at room temperature, and a start from r²SCAN made seven crystals' gaps 6 to 15% narrower.", "band_offsets": [{"at": "interface 1, the upper (001) face of Si under SiO₂", "from": "Si", "into": "amorphous SiO₂", "barrier for holes, eV": {"HSE06": 3.81, "HISS": 4.33, "TASK": 3.61, "r²SCAN": 3.21}, "barrier for electrons, eV": {"HSE06": 2.54, "HISS": 2.81, "TASK": 3.89, "r²SCAN": 2.4}}, {"at": "interface 2, the first interface of SiO₂ with Al₂O₃", "from": "amorphous SiO₂", "into": "amorphous Al₂O₃", "barrier for holes, eV": {"HSE06": -0.44, "HISS": -0.5, "TASK": -0.54, "r²SCAN": -0.46}, "barrier for electrons, eV": {"HSE06": -1.59, "HISS": -1.54, "TASK": -1.84, "r²SCAN": -1.53}}, {"at": "interface 3, the second interface of SiO₂ with Al₂O₃", "from": "amorphous SiO₂", "into": "amorphous Al₂O₃", "barrier for holes, eV": {"HSE06": -0.48, "HISS": -0.51, "TASK": -0.54, "r²SCAN": -0.47}, "barrier for electrons, eV": {"HSE06": -1.56, "HISS": -1.53, "TASK": -1.84, "r²SCAN": -1.52}}, {"at": "interface 4, the lower (001) face of Si under SiO₂", "from": "Si", "into": "amorphous SiO₂", "barrier for holes, eV": {"HSE06": 3.66, "HISS": 4.16, "TASK": 3.42, "r²SCAN": 3.06}, "barrier for electrons, eV": {"HSE06": 2.69, "HISS": 2.98, "TASK": 4.07, "r²SCAN": 2.55}}], "layers": [{"material": "Si", "heights_angstrom": [-0.1, 15.7], "bulk_gap_eV": {"HSE06": 1.13, "HISS": 1.41, "TASK": 1.0, "r²SCAN": 0.76}, "the edges' shifts by G₀W₀ from HSE06, in the bulk crystal, eV": {"valence": -0.55, "conduction": -0.27}, "HSE06's slope of an electron's energy along z, eV/nm, by a fit that is drawn towards zero where the sites scatter": -0.05}, {"material": "amorphous SiO₂", "heights_angstrom": [15.7, 20.5], "bulk_gap_eV": {"HSE06": 7.47, "HISS": 8.54, "TASK": 8.5, "r²SCAN": 6.36}, "HSE06's slope of an electron's energy along z, eV/nm, by a fit that is drawn towards zero where the sites scatter": -0.1}, {"material": "amorphous Al₂O₃", "heights_angstrom": [20.5, 30.5], "bulk_gap_eV": {"HSE06": 5.44, "HISS": 6.51, "TASK": 6.12, "r²SCAN": 4.37}, "HSE06's slope of an electron's energy along z, eV/nm, by a fit that is drawn towards zero where the sites scatter": 0.33}, {"material": "amorphous SiO₂", "heights_angstrom": [30.5, 35.7], "bulk_gap_eV": {"HSE06": 7.47, "HISS": 8.54, "TASK": 8.5, "r²SCAN": 6.36}, "HSE06's slope of an electron's energy along z, eV/nm, by a fit that is drawn towards zero where the sites scatter": -0.02}], "this_cell's_own_gap_at_its_k_point_eV": {"HSE06": 1.61, "HISS": 1.92, "TASK": 1.48, "r²SCAN": 1.2}, "structure_in_HSE06": {"lattice_angstrom": [[10.888, 0.0, 0.0], [0.0, 10.888, 0.0], [-0.305, 0.194, 35.749]], "symbols": ["Si", "Si", "Si", "Si", "Si", "Si", "Si", "Si", "Si", "Si", "Si", "Si", "Si", "Si", "Si", "Si", "Si", "Si", "Si", "Si", "Si", "Si", "Si", "Si", "Si", "Si", "Si", "Si", "Si", "Si", "Si", "Si", "Si", "Si", "Si", "Si", "Si", "Si", "Si", "Si", "Si", "Si", "Si", "Si", "Si", "Si", "Si", "Si", "Si", "Si", "Si", "Si", "Si", "Si", "Si", "Si", "Si", "Si", "Si", "Si", "Si", "Si", "Si", "Si", "Si", "Si", "Si", "Si", "Si", "Si", "Si", "Si", "Si", "Si", "Si", "Si", "Si", "Si", "Si", "Si", "Si", "Si", "Si", "Si", "Si", "Si", "Si", "Si", "Si", "Si", "Si", "Si", "Si", "Si", "Si", "Si", "O", "O", "O", "O", "O", "H", "O", "H", "O", "O", "O", "O", "O", "O", "O", "H", "O", "O", "O", "O", "O", "H", "O", "O", "O", "O", "O", "Si", "Al", "O", "O", "Si", "O", "Al", "Al", "O", "Si", "O", "O", "O", "Al", "Al", "O", "O", "O", "O", "Si", "Si", "O", "O", "O", "Al", "O", "O", "Al", "Al", "Al", "O", "O", "O", "Si", "O", "O", "Al", "Al", "Si", "Al", "Al", "Al", "Al", "O", "Al", "O", "O", "Al", "O", "Al", "Al", "Si", "Al", "O", "O", "Si", "O", "O", "O", "O", "O", "O", "O", "Al", "O", "Al", "Al", "O", "O", "Al", "O", "Al", "Al", "O", "O", "Si", "Al", "Al", "O", "O", "O", "Al", "O", "Al", "Si", "O", "O", "O", "O", "O", "O", "O", "Si", "Al", "O", "Al", "O", "O", "Si", "O", "O", "O", "O", "O", "O", "O", "Si", "O", "O", "O", "Al", "O", "O", "O", "O", "O", "O", "O", "Al", "Si", "Si", "O", "Al", "O", "O", "Al", "Si", "O", "Si", "O", "O", "O", "Al", "Al", "Al", "O", "Si", "Al", "O", "O", "O", "O", "O", "O", "Al", "O", "O", "Si", "O", "O", "O", "O", "O", "Al", "O", "O", "Si", "Si", "O", "O"], "positions_angstrom": [[2.0, 1.79, 0.64], [3.6, 3.56, 0.55], [1.06, 6.57, 0.29], [4.32, 9.94, 0.57], [6.62, 1.14, 0.44], [9.84, 4.28, 0.54], [7.09, 7.08, 0.1], [9.25, 9.37, 0.42], [0.15, 2.72, 1.77], [2.88, 0.14, 2.03], [0.0, 8.2, 1.65], [2.69, 5.44, 1.62], [5.44, 2.72, 1.74], [8.15, 0.0, 1.79], [5.48, 8.15, 1.54], [8.17, 5.52, 1.61], [1.41, 4.14, 3.15], [4.24, 1.46, 3.32], [1.38, 9.55, 3.06], [4.11, 6.81, 2.94], [6.83, 4.15, 3.0], [9.59, 1.37, 3.05], [6.79, 9.49, 3.08], [9.53, 6.85, 3.06], [0.03, 0.02, 4.44], [2.79, 2.82, 4.53], [0.0, 5.48, 4.44], [2.77, 8.17, 4.37], [5.53, -0.03, 4.53], [8.21, 2.77, 4.37], [5.46, 5.49, 4.37], [8.19, 8.19, 4.44], [1.39, 1.4, 5.79], [4.15, 4.17, 5.84], [1.4, 6.83, 5.76], [4.1, 9.52, 5.8], [6.91, 1.39, 5.79], [9.54, 4.1, 5.8], [6.82, 6.83, 5.77], [9.55, 9.56, 5.79], [0.04, 2.75, 7.16], [2.75, 0.02, 7.14], [0.05, 8.19, 7.12], [2.75, 5.5, 7.17], [5.52, 2.75, 7.12], [8.23, 0.04, 7.17], [5.48, 8.18, 7.16], [8.18, 5.48, 7.14], [1.4, 4.13, 8.53], [4.14, 1.39, 8.47], [1.4, 9.54, 8.49], [4.1, 6.85, 8.54], [6.83, 4.12, 8.5], [9.59, 1.38, 8.53], [6.85, 9.55, 8.51], [9.57, 6.84, 8.49], [0.06, -0.01, 9.86], [2.81, 2.77, 9.85], [0.04, 5.51, 9.88], [2.74, 8.21, 9.89], [5.45, 0.01, 9.85], [8.22, 2.78, 9.82], [5.45, 5.46, 9.87], [8.23, 8.19, 9.87], [1.47, 1.34, 11.14], [4.1, 4.15, 11.29], [1.4, 6.87, 11.29], [4.1, 9.54, 11.26], [6.82, 1.42, 11.12], [9.56, 4.13, 11.2], [6.82, 6.83, 11.18], [9.63, 9.51, 11.27], [0.13, 2.74, 12.41], [2.74, 0.02, 12.61], [0.09, 8.18, 12.76], [2.73, 5.52, 12.69], [5.52, 2.75, 12.55], [8.21, 0.08, 12.41], [5.47, 8.14, 12.58], [8.15, 5.48, 12.56], [1.29, 4.08, 13.93], [4.12, 1.42, 13.87], [1.46, 9.63, 14.17], [4.16, 6.83, 14.1], [6.87, 4.08, 13.97], [9.61, 1.44, 13.7], [6.87, 9.62, 13.75], [9.5, 6.73, 14.01], [-0.32, -0.06, 15.22], [2.92, 2.95, 15.17], [-0.55, 4.85, 15.21], [3.2, 8.55, 15.43], [5.41, -0.07, 15.11], [8.67, 3.06, 15.08], [5.25, 5.11, 15.34], [8.39, 8.51, 15.09], [4.39, 9.64, 15.6], [-1.27, -1.37, 15.37], [4.02, 4.07, 15.59], [-0.45, 0.66, 16.69], [2.33, 2.37, 16.58], [-0.16, 5.17, 16.61], [2.92, 8.18, 17.02], [6.06, 0.53, 16.3], [8.3, 2.22, 16.47], [5.8, 5.36, 16.85], [7.72, 8.34, 16.58], [-0.34, 5.6, 35.68], [5.17, 11.14, 35.73], [7.88, 8.44, 35.58], [1.57, 1.27, 34.9], [3.64, 3.97, 34.88], [1.14, 7.36, 34.55], [3.01, 9.84, 35.07], [7.03, 1.85, 34.83], [8.95, 3.61, 35.05], [6.33, 6.78, 34.33], [9.46, 10.3, 35.01], [10.27, 6.64, 30.99], [0.1, 3.91, 20.28], [1.77, 0.58, 28.07], [18.59, 0.24, 26.32], [-2.04, -4.14, 26.52], [0.51, 8.37, 33.47], [5.73, 7.74, 20.05], [-0.89, -10.89, 23.25], [-6.41, 16.72, 22.51], [15.21, -1.65, 30.52], [6.24, 8.67, 26.63], [8.8, -5.26, 22.16], [9.01, -3.68, 24.8], [25.82, -12.24, 23.54], [5.47, -10.19, 29.71], [-10.39, -19.31, 24.25], [-1.06, 18.94, 33.14], [26.92, 12.04, 22.78], [11.93, -4.61, 24.85], [20.36, -8.02, 28.44], [8.32, 0.28, 18.35], [-0.15, 9.07, 27.04], [2.33, -15.95, 23.78], [3.84, -0.48, 18.24], [8.09, -3.06, 18.04], [18.01, -4.41, 30.47], [2.53, 19.04, 21.93], [6.94, 4.02, 18.97], [10.55, -9.56, 20.82], [2.64, -3.44, 27.54], [2.26, 2.73, 29.68], [-8.65, 6.15, 32.03], [14.03, -12.38, 25.68], [14.43, 1.92, 22.23], [12.12, -4.19, 30.73], [5.87, 4.53, 24.07], [1.38, 21.16, 21.49], [13.73, -1.01, 30.21], [12.6, 4.03, 20.35], [9.58, -2.83, 18.62], [15.35, 16.2, 33.13], [7.64, -8.76, 26.22], [4.92, 11.0, 24.17], [9.68, -2.86, 20.25], [3.03, -0.53, 28.5], [5.57, -2.26, 23.24], [5.93, 4.25, 25.81], [9.44, 2.51, 31.48], [-9.05, -1.85, 19.23], [4.14, 6.72, 29.69], [7.8, 11.35, 21.29], [13.21, 7.24, 29.42], [-0.98, -5.58, 29.66], [23.27, -4.33, 26.53], [17.15, 5.94, 23.06], [13.74, 17.27, 22.17], [4.33, 0.6, 19.31], [18.49, -0.53, 19.69], [4.64, 9.03, 28.89], [-0.11, 0.16, 25.73], [6.05, 5.55, 33.3], [8.92, 6.8, 20.9], [8.06, 17.32, 23.55], [5.83, 0.24, 19.89], [-8.22, -8.71, 26.22], [13.48, 0.82, 23.38], [13.04, 5.42, 20.96], [2.31, 3.83, 18.85], [26.1, 1.72, 26.83], [17.97, 19.54, 19.13], [13.09, 13.08, 24.52], [18.87, -5.5, 27.32], [13.6, -7.28, 31.92], [-3.02, -3.25, 31.28], [4.01, -17.01, 23.93], [1.63, 1.29, 18.88], [12.55, 13.3, 27.88], [9.6, -2.96, 27.73], [9.17, -1.34, 20.62], [0.81, 4.84, 30.24], [9.95, 2.72, 20.07], [-5.48, 7.2, 26.01], [19.02, -10.81, 28.07], [8.11, 12.8, 27.96], [9.69, -1.67, 30.72], [11.46, 11.06, 30.7], [2.35, -11.85, 23.06], [8.96, -8.52, 24.91], [6.24, 1.18, 21.41], [-0.93, 10.76, 30.36], [16.93, -2.87, 21.73], [5.15, -11.22, 30.94], [4.16, -10.82, 25.75], [7.61, 14.82, 26.39], [6.04, -3.75, 29.43], [11.15, -3.0, 20.86], [9.82, 2.43, 18.51], [-8.31, 2.38, 18.17], [1.54, 1.02, 20.58], [-6.74, 2.01, 18.54], [21.64, -1.62, 25.23], [4.18, 3.32, 28.0], [11.16, -8.2, 31.75], [3.25, -1.98, 18.42], [6.59, -5.29, 31.73], [3.9, 17.09, 27.97], [4.34, 18.7, 31.17], [-5.11, 13.2, 25.98], [9.65, -6.37, 27.82], [18.97, 16.65, 29.34], [7.88, 6.25, 18.05], [7.74, 3.11, 34.12], [27.58, 7.27, 24.29], [15.09, -2.63, 19.5], [8.54, -7.8, 20.75], [-18.45, -6.19, 27.26], [13.03, 13.56, 21.24], [7.16, -5.85, 21.64], [6.39, -0.89, 24.09], [21.72, 12.96, 27.71], [6.62, 15.16, 34.05], [8.94, 0.93, 30.93], [4.11, -5.87, 30.44], [17.3, -2.13, 28.43], [9.19, 12.22, 17.5], [9.42, -2.98, 31.58], [12.53, 15.11, 27.56], [-10.61, 5.35, 27.21], [-8.39, -12.56, 27.33], [15.25, 11.59, 28.41], [14.92, 14.15, 29.77], [7.07, -7.09, 20.57], [-9.69, 8.45, 31.96], [3.39, 5.09, 31.99], [-7.54, 3.16, 23.55], [2.6, 0.05, 32.73], [-6.79, -17.06, 25.71], [11.06, -21.67, 27.47], [12.6, -0.76, 31.52], [10.18, 1.16, 24.49], [20.67, -0.04, 28.72], [12.45, 8.78, 20.77], [10.12, -7.15, 24.38], [10.83, -5.92, 25.42], [8.19, -1.98, 28.24], [-4.6, 5.85, 26.72], [16.57, 6.16, 19.42], [3.76, 7.77, 25.92], [-1.52, 3.56, 30.06], [20.37, 0.09, 21.64], [0.64, 9.89, 34.01], [32.35, 17.51, 28.49], [1.39, 3.45, 30.94], [-2.57, 2.86, 32.69], [20.75, 4.52, 22.9], [-2.05, -1.94, 25.03], [14.38, 0.7, 20.74], [16.25, 2.2, 30.22], [7.33, -1.26, 25.55], [6.67, -0.17, 29.0], [1.66, -1.47, 24.62], [12.9, -0.11, 34.2], [6.51, 5.42, 18.29], [5.91, 13.7, 21.04], [-0.15, 7.53, 24.47]]}, "run_times": ["r²SCAN relaxation (283 atoms): 108 s on 16 vCPUs (AMD EPYC).", "r²SCAN single point with a search for lower states in the DFT code (283 atoms): 109 s on 16 vCPUs (AMD EPYC).", "HSE06 relaxation (283 atoms): 501 s on 16 vCPUs (AMD EPYC).", "HSE06 single point with a search for lower states in the DFT code (283 atoms): 43 s on one H100.", "HISS single point with a search for lower states in the DFT code (283 atoms): 63 s on one H200.", "TASK single point with a search for lower states in the DFT code (283 atoms): 126 s on 16 vCPUs (AMD EPYC)."]}